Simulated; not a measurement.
{"formula": "ZnCo2O4", "space_group": "Fd-3m", "property": "the gap in a hybrid whose exact exchange follows the crystal's screening at every distance", "method": {"name": "a range-separated dielectric-dependent hybrid, starting from the crystal as relaxed in r²SCAN+U (U = 2.3 eV on Co)", "program": "dft", "run_in": "DD-RSH-CAM with spin–orbit coupling", "in_general": "DD-RSH-CAM (Chen et al., 2018, Phys. Rev. Materials 2, 073803) has full exact exchange at short range, and at long range a share 1/ε∞, by r²SCAN. Elements beyond Ni bring spin–orbit coupling, except beside some lanthanides. Zero-point motion is omitted. On 37 semiconductors without O or Cu, at measured cells, its mean error was 0.16 eV, and plain HSE06's 0.22. Many oxides' gaps are 0.5 to 1 eV too wide. The DFT code gives the permittivity, the screening and the levels. Our own scripts fit the range, and find the band edges, taking levels between the k-mesh's points from a like hybrid of shorter range.", "caveats": ["Where a band edge is made of d levels whose shell isn't full, DD-RSH-CAM's gap can be far too wide: by 1 to 3 eV in the monoxides from MnO to NiO (Liu et al., 2020, J. Phys.: Condens. Matter 32, 015502). In our tests it is 0.7 eV too wide in TiO₂, whose shell is empty, and in LiCoO₂, whose cobalt has no moment, it is 6.5 eV where HSE06 gives 4.2.", "If this gap lies between the filled and the empty d levels of Co, a hybrid may overstate it, since in pyrite HSE06 sets such levels over 1 eV farther apart than GW does (Zhang and Jiang, 2021, Front. Chem. 9, 747972)."]}, "notes": ["The share at long range is the inverse of the electronic permittivity, which by perturbation theory in r²SCAN is 6.84.", "If this gap lies between the filled and the empty d levels of Co, a hybrid may overstate it, since in pyrite HSE06 sets such levels over 1 eV farther apart than GW does (Zhang and Jiang, 2021, Front. Chem. 9, 747972).", "Where a band edge is made of d levels whose shell isn't full, DD-RSH-CAM's gap can be far too wide: by 1 to 3 eV in the monoxides from MnO to NiO (Liu et al., 2020, J. Phys.: Condens. Matter 32, 015502). In our tests it is 0.7 eV too wide in TiO₂, whose shell is empty, and in LiCoO₂, whose cobalt has no moment, it is 6.5 eV where HSE06 gives 4.2."], "values": {"band_gap_by_DD-RSH-CAM_in_eV": 5.8, "excess_of_the_least_direct_gap_over_the_band_gap_by_DD-RSH-CAM_in_eV": 0.31, "electronic_permittivity_by_r²SCAN": 6.84, "inverse_range_of_the_screening_in_Å⁻¹": 1.48}, "structure": {"origin_choice": 2, "cell": {"a": 8.068}, "sites": [["Zn", "8a", 0.125, 0.125, 0.125], ["Co", "16d", 0.5, 0.5, 0.5], ["O", "32e", 0.2638, 0.2638, 0.2638]], "relaxed_in": "r²SCAN+U (U = 2.3 eV on Co)", "starting_structure": "a calculated one from the Materials Project"}, "notes_on_the_results": {"notes": ["The DFT code calculated the crystal as relaxed in r²SCAN+U, with no atom moved, and made its orbitals self-consistent in the dielectric-dependent hybrid DD-RSH-CAM. Here its share of exact exchange falls from 100% at short range to 14.6% at long range, and the rest is PBE's. The share is half way down when two electrons are 0.32 Å apart.", "The inverse range, μ = 1.48 Å⁻¹, is fitted to the screening, as calculated at 536 wavevectors in the random-phase approximation on r²SCAN's bands.", "Band gap in DD-RSH-CAM, with spin–orbit coupling: 5.80 eV, indirect, from Γ to X. The least direct gap is 6.11 eV, at a point near k = (0.89, 0, 0). Without the coupling the band gap is 5.81 eV. Here k is in the reciprocal axes of the conventional cell.", "r²SCAN's own gap on this structure, without the coupling, is 1.64 eV."]}, "run_times": {"this_calculation": ["r²SCAN single point, 2 runs (14 atoms): 5 s (7×7×7 k-mesh) and 6 s (4×4×4 k-mesh) on 4 vCPUs.", "r²SCAN single point with band energies, 3 runs (14 atoms, 4×4×4 k-mesh): from 3 s (bands at 7 k-points) to 5 s (bands at 34 k-points) on 4 vCPUs (AMD EPYC), summing to 12 s.", "r²SCAN DFPT permittivity and Born charges with their ground state (14 atoms, 5×5×5 k-mesh, further k-points of its own for the field's response): 7 s on 16 vCPUs (AMD EPYC).", "RPA@r²SCAN dielectric matrix at one q-point with its ground state (14 atoms, 4 k-points, 1,179 empty bands, 150 eV screening cutoff): 16 s on 16 vCPUs (Intel Xeon).", "DD-RSH-CAM single point (14 atoms, 4×4×4 k-mesh): 12 s on 16 vCPUs (AMD EPYC).", "DD-RSH-CAM's screened stand-in single point with band energies (14 atoms, 4×4×4 k-mesh, bands at 2 k-points): 26 s on 16 vCPUs (Intel Xeon).", "r²SCAN+SOC single point with band energies (14 atoms, 4×4×4 k-mesh, with a search for the band edges over many further k-points): 7 s on 16 vCPUs (AMD EPYC).", "DD-RSH-CAM+SOC single point (14 atoms, 4×4×4 k-mesh): 1.9 min on 16 vCPUs (AMD EPYC).", "DD-RSH-CAM's screened stand-in+SOC single point with band energies (14 atoms, 4×4×4 k-mesh, bands at 3 k-points): 3.4 min on 16 vCPUs (AMD EPYC).", "Together these used 1.7 vCPU-hours."]}}